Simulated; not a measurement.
{"material": "amorphous Ge₂₈Sb₁₉Te₂₈Se₂₅", "nominal_atomic_percent": {"Ge": 28.0, "Sb": 19.0, "Se": 25.0, "Te": 28.0}, "how_its_cells_were_made": "A learned potential (a NEP) cooled 6 melts of about 100 atoms (starting temperature 1200 K) at 0.7 K/ps, under 0.3 GPa, and another, PET-MAD, annealed them. VASP, in r²SCAN+rVV10 without spin, then relaxed each glass's atoms and volume at 0 K. The melts were cooled under a load, which was chosen to bring six trial glasses near their measured densities. So fast a quench leaves more disorder than a real glass has, and the composition may really crystallise or unmix.", "cell": "Number 4 of 6. One cell's values scatter about the glass's.", "atoms_in_the_cell": {"Ge": 29, "Sb": 20, "Se": 26, "Te": 29}, "structure": {"method": "A learned potential's quench, last relaxed in r²SCAN+rVV10 by our DFT code.", "cubic_cell_side_angstrom": 14.653, "positions_angstrom": {"Ge": [[3.41, 10.79, 5.57], [10.77, 8.02, 3.69], [0.39, 2.68, 3.41], [1.05, 5.84, 13.19], [9.9, 5.04, 8.16], [4.16, 10.29, 9.21], [6.41, 9.01, 7.21], [4.65, 0.45, 7.34], [2.23, 3.3, 10.1], [14.12, 9.13, 0.05], [2.33, 8.95, 12.22], [9.65, 12.53, 4.42], [14.32, 13.05, 11.87], [2.59, 13.31, 3.13], [5.44, 3.43, 10.03], [1.77, 12.86, 10.39], [0.36, 10.39, 3.74], [8.4, 10.8, 13.38], [7.55, 2.49, 6.96], [3.46, 9.91, 1.95], [1.91, 5.68, 2.51], [9.67, 8.07, 6.15], [10.48, 12.59, 10.3], [6.33, 2.61, 14.03], [5.77, 3.69, 5.75], [5.0, 10.31, 11.6], [12.14, 9.43, 8.72], [12.18, 0.75, 4.04], [7.38, 6.96, 3.54]], "Sb": [[2.96, 12.81, 13.89], [3.59, 5.67, 10.77], [13.44, 5.28, 9.9], [12.47, 5.39, 1.07], [10.3, 1.52, 1.31], [11.8, 12.69, 6.89], [13.83, 0.8, 10.05], [10.33, 8.06, 11.12], [3.64, 2.52, 14.22], [8.25, 8.02, 13.14], [12.39, 2.02, 7.79], [12.27, 12.31, 1.07], [7.99, 8.91, 9.6], [7.79, 10.14, 1.66], [0.92, 8.05, 6.86], [8.62, 5.33, 0.22], [14.11, 5.73, 5.83], [9.26, 1.96, 11.76], [5.35, 1.86, 3.76], [9.75, 13.47, 0.08]], "Se": [[9.86, 0.4, 4.3], [3.66, 5.32, 13.34], [1.88, 10.86, 9.01], [11.87, 11.8, 3.55], [4.56, 11.72, 3.47], [1.57, 4.53, 4.74], [0.14, 4.21, 7.96], [11.48, 6.63, 7.38], [1.37, 12.21, 5.17], [4.35, 8.14, 8.23], [9.5, 5.86, 3.52], [3.9, 1.91, 11.29], [3.98, 12.99, 11.41], [9.67, 3.4, 6.4], [7.66, 3.01, 1.39], [7.66, 9.26, 4.21], [1.73, 7.92, 14.5], [1.31, 7.07, 10.84], [8.25, 12.67, 2.36], [6.19, 7.93, 11.46], [11.14, 3.83, 9.88], [1.38, 11.11, 1.5], [7.93, 5.96, 8.94], [6.83, 0.45, 5.85], [12.76, 11.98, 9.23], [9.97, 10.14, 7.62]], "Te": [[10.27, 0.06, 8.2], [11.27, 14.43, 12.18], [11.04, 3.16, 13.76], [0.02, 10.29, 12.26], [7.24, 0.38, 13.05], [10.4, 9.09, 1.25], [3.1, 0.72, 4.99], [5.6, 6.23, 5.32], [4.6, 14.5, 0.78], [13.18, 0.37, 1.62], [5.12, 10.49, 14.3], [3.91, 3.19, 7.55], [5.77, 11.7, 7.68], [4.03, 3.98, 2.12], [10.95, 10.54, 12.35], [7.37, 11.53, 10.97], [7.14, 1.46, 9.35], [12.48, 3.34, 4.08], [13.32, 7.33, 3.06], [1.53, 0.15, 8.6], [2.28, 8.4, 4.35], [6.35, 6.97, 1.18], [14.56, 3.21, 11.62], [0.3, 4.0, 0.92], [12.81, 6.92, 13.36], [0.87, 0.09, 13.55], [13.78, 0.05, 6.03], [7.31, 4.47, 12.44], [13.29, 9.56, 6.21]]}}, "density": {"method": "The volume that VASP's r²SCAN+rVV10 gave after the learned potential's quench.", "known_error": "It was about 4% under the measured density in 32 chalcogenide glasses and films.", "g_per_cm3": 5.43}, "thermal_conductivity": {"method": "Calculated by the harmonic theory of Allen and Feldman, in r²SCAN+rVV10 without spin, by our plane-wave PAW DFT code. That relaxed the cell's atoms again at its volume, to 0.003 eV/Å, and found its force constants by perturbation theory, at 300 eV and Γ. They were interpolated to 4×4×4 wavevectors. The long-ranged forces of the Born charges are left out in this cell, where the filled and empty levels at that k-point, which may be a defect's, lie within 0.5 eV, and the levels there are smeared by 0.05 eV. A mode's diffusivity sums its couplings to the others by the heat flux, and we gave that sum's delta function a Gaussian's standard deviation of 0.32 meV, which is four spacings of the lower half of the modes. The modes have Bose–Einstein statistics, and the structure is frozen at every temperature. Anharmonicity, the long free paths of sound waves, any electrons' heat and a film's interfaces are left out.", "known_error": "It usually reads low, and it failed its check on changes. For about 35 chalcogenide glasses and films at room temperature, it gave a median of about 0.75 of the measured value, and 0.6 to 1.15 for eight in ten. Most bulk selenides read about 0.7, as did Ge₂Sb₂Te₅, the best-measured film, while one laboratory's films and two Te-rich glasses mostly read high. It followed the changes among bulk Ge–Ga–Se glasses, but among like tellurides it did worse than assuming none. Other temperatures are unchecked, and many such glasses soften or crystallise below 600 K.", "at_300_k_w_per_m_k": 0.163, "along_x_y_and_z_at_300_k_w_per_m_k": [0.144, 0.16, 0.186], "by_temperature_w_per_m_k": {"100 K": 0.15, "150 K": 0.158, "200 K": 0.161, "250 K": 0.162, "300 K": 0.163, "400 K": 0.164, "500 K": 0.165, "600 K": 0.165}}, "run_times": ["r²SCAN+rVV10 relaxation, perturbation theory and Allen–Feldman sums in our DFT code (104 atoms): 1,080 s on 16 vCPUs (AMD EPYC)."]}